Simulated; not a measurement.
{"formula": "Sc2Cr4In3C3", "space_group": "C2/c", "property": "electric field gradients and quadrupole couplings", "method": {"name": "r²SCAN", "program": "dft", "known_error": "In our tests on 74 crystals, none a known magnet or with a U, 83 quadrupole couplings lay typically 10% from the measured ones, but small ones can be far off, and in four salts with nearly degenerate d orbitals Fe's Mössbauer splittings were mostly 1.6 to 3 times too large."}, "notes": ["The gradients are for atoms at rest. Vzz is the tensor's principal value of largest size. A coupling is the size of eQVzz/h, for the isotope's tabulated quadrupole moment Q (Stone, IAEA, INDC(NDS)-0833, 2021). A site's number counts its element's sites in the structure's order.", "Spin–orbit coupling is left out, which can move the gradients at and beside In. In our tests it moved some heavy elements' by next to nothing, and Bi's in Bi₂Se₃ by over half.", "The gradients are those of the magnetic state, whose order, uneven filling of the orbitals or slight distortion can give a site a gradient or an asymmetry that the structure's symmetry forbids. Where it makes a site's atoms differ, the largest is given. An NQR line leaves out the hyperfine field of that order, which would split it.", "The remaining notes are on the crystal's structure and ground state.", "r²SCAN can give a metal moments that are too large, or that the real one lacks, and can choose the wrong order."], "caution": "Some of these results are doubtful; see the notes after them.", "values": {"sites": {"Sc": {"Vzz_1e21_V_per_m2": -1.08, "asymmetry": 0.81, "isotope": "45Sc", "quadrupole_coupling_size_MHz": 5.77, "highest_NQR_line_MHz": 1.15}, "Cr1": {"Vzz_1e21_V_per_m2": -2.07, "asymmetry": 0.86, "isotope": "53Cr", "quadrupole_coupling_size_MHz": 7.5, "highest_NQR_line_MHz": 4.19}, "Cr2": {"Vzz_1e21_V_per_m2": -2.06, "asymmetry": 0.85, "isotope": "53Cr", "quadrupole_coupling_size_MHz": 7.47, "highest_NQR_line_MHz": 4.16}, "In1": {"Vzz_1e21_V_per_m2": -17.6, "asymmetry": 0.34, "Vzz_axis": "at 89° to its shortest bond (to In)", "isotope": "115In", "quadrupole_coupling_size_MHz": 329, "highest_NQR_line_MHz": 54.3}, "In2": {"Vzz_1e21_V_per_m2": -18.5, "asymmetry": 0.32, "Vzz_axis": "at 89° to its shortest bond (to In)", "isotope": "115In", "quadrupole_coupling_size_MHz": 345, "highest_NQR_line_MHz": 57.0}, "C1": {"Vzz_1e21_V_per_m2": -0.4, "asymmetry": 0.42}, "C2": {"Vzz_1e21_V_per_m2": 0.38, "asymmetry": 0.71}}}, "structure": {"cell": {"a": 9.412, "b": 5.437, "c": 14.086, "beta": 103}, "sites": [["Sc", "8f", 0.0475, 0.0795, 0.9065], ["Cr", "8f", 0.1073, 0.4092, 0.07], ["Cr", "8f", 0.2301, 0.421, 0.43], ["In", "4e", 0, 0.5243, 0.25], ["In", "8f", 0.1976, 0.1136, 0.2518], ["C", "4c", 0.25, 0.25, 0], ["C", "8f", 0.0874, 0.2624, 0.4999]], "relaxed_in": "r²SCAN", "starting_structure": "a calculated one from the Open Quantum Materials Database"}, "ground_state": {"method": "r²SCAN", "program": "dft", "energy_above_hull_meV_per_atom": 0, "magnetic_order": "antiferromagnetic"}, "notes_on_the_results": {"notes": ["By Löwdin's projections, In1's p orbital along the axis of Vzz holds 1.00 electrons, and the two across it 0.68 each on average; In2's p orbital along the axis of Vzz holds 1.01 electrons, and the two across it 0.68 each on average. These counts move charge from anions to cations, so they compare only between sites with like neighbours, and to about 0.03 electron. In our tests such counts followed large changes of a gradient, but not always those of about 10%.", "At Sc, Cr1, Cr2, C1 and C2, a coarser mesh of k-points may change the gradient by up to a quarter, or by 0.04 × 10²¹ V/m² where it is small.", "Where the asymmetry is near 1, Vzz's sign and axis say little."]}, "run_times": {"this_property": ["r²SCAN single point with electric field gradients, 2 runs (24 atoms, spin-polarised): 2.9 min (243 k-points) and 7.8 min (576 k-points) on 16 vCPUs (Intel Xeon).", "r²SCAN single point (24 atoms, 243 k-points, spin-polarised): 4.0 min on 16 vCPUs (Intel Xeon).", "Together these used 3.9 vCPU-hours."]}}